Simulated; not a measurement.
{"formula": "PbMo6S8", "space_group": "R-3", "property": "magnetic moments under pressure", "method": {"name": "r²SCAN, from cells of slightly less and more volume with the shape and atoms relaxed, at 0 K", "program": "dft", "known_error": "In our tests of r²SCAN on three strongly magnetic metals, the net moment's fall with pressure was within 12% of the measured one in two of them, but three times too small in YFe₂, and in 29 crystals whose d ln m/d ln V was 1 or more, another meta-GGA found no magnetic order in half, and typically differed by a factor of two in the rest."}, "notes": ["The values leave out spin–orbit coupling."], "caution": "Some of these results are doubtful; see the notes after them.", "values": {"log_moment_slope_with_log_volume": null, "hydrostatic_bulk_modulus_GPa": 58.8}, "structure": {"cell": {"a": 9.299, "c": 11.537}, "sites": [["Pb", "3a", 0, 0, 0], ["Mo", "18f", 0.013, 0.1708, 0.4043], ["S", "6c", 0, 0, 0.2451], ["S", "18f", 0.0106, 0.3763, 0.2512]], "relaxed_in": "r²SCAN", "starting_structure": "a measured one from the Crystallography Open Database"}, "ground_state": {"method": "r²SCAN", "program": "dft", "energy_above_hull_meV_per_atom": 0, "magnetic_order": "ferromagnetic", "kind_of_order_is_decided_in_this_method": false}, "notes_on_the_results": {"notes": ["With 2% less and more volume (steps of 0.02 in ln V), and the shape and atoms relaxed, in the same magnetic order, the pressure changes by +1.15 and −1.21 GPa, which is a bulk modulus of 58.8 GPa. Each 1% of volume changes a by 0.43% and c by 0.14%.", "The integral of the spin density's size, which is 0.10 μB per atom, changes by −65.02% when squeezed and by +14.44% when stretched. Those make no single slope, as where the spin state changes. The squeezed side alone gives a d ln m/d ln V of 32.51 and the stretched side 7.22, and neither counts as a result.", "Its elastic constants didn't settle whether the structure is mechanically stable, and these results are for it with its symmetry kept.", "The remaining notes are on the crystal's structure and ground state.", "The magnetic order is undecided, since the lowest states are too close to rank with confidence. DFT often gives a metal weak moments that the real one lacks, so this one's may not be real.", "The ground state's Fermi level lies about 0.4 eV below a gap of about 1.0 eV, with 2 holes between them for every 15 atoms.", "The moments vanish in a run with spin–orbit coupling, so the magnetic order that is given may exist only without it."]}, "run_times": {"this_property": ["r²SCAN relaxation in a fixed cell, 6 runs (15 atoms, 324 k-points, spin-polarised): from 42 s (3 steps) to 2.2 min (4 steps) on 16 vCPUs (Intel Xeon), summing to 7.5 min."]}}